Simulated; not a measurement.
{"formula": "Sr2ZnIn3", "space_group": "Cm", "property": "electric field gradients and quadrupole couplings", "method": {"name": "r²SCAN", "program": "dft", "known_error": "In our tests on 74 crystals, 83 quadrupole couplings of various elements lay typically 10% from the measured ones, and within 25% four times in five, though small ones can be far off."}, "notes": ["The gradients are for atoms at rest. Vzz is the tensor's principal value of largest size. A coupling is the size of eQVzz/h, for the isotope's tabulated quadrupole moment Q (Stone, IAEA, INDC(NDS)-0833, 2021). A site's number counts its element's sites in the structure's order.", "Spin–orbit coupling is left out, which can move the gradients at and beside In. In our tests it moved some heavy elements' by next to nothing, and Bi's in Bi₂Se₃ by over half."], "caution": "Some of these results are doubtful; see the notes after them.", "structure": {"cell": {"a": 11.684, "b": 4.944, "c": 8.076, "beta": 133.7}, "sites": [["Sr", "2a", 0, 0, 0], ["Sr", "2a", 0.0882, 0, 0.5875], ["Zn", "2a", 0.3748, 0, 0.558], ["In", "2a", 0.3819, 0, 0.1972], ["In", "2a", 0.6918, 0, 0.9888], ["In", "2a", 0.7165, 0, 0.4061]], "relaxed_in": "r²SCAN", "starting_structure": "a calculated one from the Alexandria database"}, "values": {"sites": {"Sr1": {"Vzz_1e21_V_per_m2": 1.35, "asymmetry": 0.05, "isotope": "87Sr", "quadrupole_coupling_size_MHz": 9.96, "highest_NQR_line_MHz": 1.66}, "Sr2": {"Vzz_1e21_V_per_m2": 2.45, "asymmetry": 0.32, "isotope": "87Sr", "quadrupole_coupling_size_MHz": 18.0, "highest_NQR_line_MHz": 2.98}, "Zn": {"Vzz_1e21_V_per_m2": 2.33, "asymmetry": 0.16, "isotope": "67Zn", "quadrupole_coupling_size_MHz": 6.86, "highest_NQR_line_MHz": 2.05}, "In1": {"Vzz_1e21_V_per_m2": 3.56, "asymmetry": 0.84, "Vzz_axis": "at 74° to its shortest bond (to In)", "isotope": "115In", "quadrupole_coupling_size_MHz": 66.5, "highest_NQR_line_MHz": 10.4}, "In2": {"Vzz_1e21_V_per_m2": 5.0, "asymmetry": 0.65, "Vzz_axis": "at 61° to its shortest bond (to Zn)", "isotope": "115In", "quadrupole_coupling_size_MHz": 93.4, "highest_NQR_line_MHz": 15.0}, "In3": {"Vzz_1e21_V_per_m2": 9.58, "asymmetry": 0.49, "Vzz_axis": "at 79° to its shortest bond (to Zn)", "isotope": "115In", "quadrupole_coupling_size_MHz": 179, "highest_NQR_line_MHz": 29.2}}}, "ground_state": {"method": "r²SCAN", "program": "dft", "energy_above_hull_meV_per_atom": 4, "magnetic_order": "none"}, "notes_on_the_results": {"notes": ["By Löwdin's projections, In1's p orbital along the axis of Vzz holds 0.76 electrons, and the two across it 0.77 each on average; In2's p orbital along the axis of Vzz holds 0.75 electrons, and the two across it 0.81 each on average; In3's p orbital along the axis of Vzz holds 0.67 electrons, and the two across it 0.92 each on average. These counts move charge from anions to cations, so they compare only between sites with like neighbours, and to about 0.03 electron. In our tests such counts followed large changes of a gradient, but not always those of about 10%.", "At Sr1, Sr2 and Zn, a coarser mesh of k-points may change the gradient by up to a quarter, or by 0.04 × 10²¹ V/m² where it is small.", "Where the asymmetry is near 1, Vzz's sign and axis say little."]}, "run_times": {"this_property": ["r²SCAN single point with electric field gradients, 2 runs (6 atoms): 22 s (1,215 k-points) and 39 s (2,400 k-points) on 16 vCPUs (AMD EPYC).", "r²SCAN single point (6 atoms, 540 k-points): 53 s on 4 vCPUs (AMD EPYC).", "Together these used 20 vCPU-minutes."]}}